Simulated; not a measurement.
{"formula": "Ba3TaAs4", "space_group": "Pnma", "property": "Bader charges", "method": {"name": "r²SCAN+rVV10, with Bader's analysis of the density", "program": "our DFT code", "known_error": "In our tests on over 100 crystals, our DFT code's and VASP's mean charges of an element differed by 0.01 e in the median, and by about 0.3 e at most, in perchlorates, where our DFT code's match a calculation with all the electrons."}, "notes": ["Sites are numbered by element in the order of the structure's list, and are given only where an element's atoms differ by 0.05 e or more.", "A Bader charge is not an oxidation state: in a salt it's usually smaller, and in an alloy it also counts how the atoms share the space.", "Our own script averages the atoms' charges, and gives any maximum of the density on a bond between two like atoms of a non-metal or metalloid to those atoms.", "Electrons between the atoms, as in an electride, count as an atom's unless the density has a maximum there.", "The values leave out spin–orbit coupling."], "structure": {"cell": {"a": 9.126, "b": 10.958, "c": 9.983}, "sites": [["Ba", "4c", 0.146, 0.25, 0.0826], ["Ba", "8d", 0.0474, 0.5462, 0.3068], ["Ta", "4c", 0.2458, 0.25, 0.5251], ["As", "4c", 0.0068, 0.25, 0.414], ["As", "4c", 0.2002, 0.25, 0.7633], ["As", "8d", 0.1426, 0.5463, 0.9802]], "relaxed_in": "r²SCAN+rVV10", "starting_structure": "a calculated one from the Alexandria database"}, "values": {"mean_charges_e": {"Ba": 1.33, "Ta": 1.29, "As": -1.32}, "charges_of_unlike_sites_e": {"As1": -1.5, "As2": -1.38, "As3": -1.2}, "mean_basin_volumes_Å3": {"Ba": 28.7, "Ta": 18.7, "As": 36.2}}, "ground_state": {"method": "r²SCAN+rVV10", "program": "our DFT code", "energy_above_hull_meV_per_atom": 15, "magnetic_order": "none"}, "run_times": {"this_property": ["Our DFT code, r²SCAN+rVV10 single point with Bader charges (32 atoms, 96 k-points): 57 s on 16 vCPUs (AMD EPYC)."]}}